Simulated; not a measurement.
{"material": "amorphous Be₀.₅Zr₀.₅O₁.₀₉N₀.₂₇ on monolayer WS₂", "family": "amorphous insulators on monolayer channels", "design": {"channel": "WS2", "host": "Zr", "guest": "Be", "share": 0.5, "nitrogen": 0.2}, "what": "one periodic stack of amorphous Be₀.₅Zr₀.₅O₁.₀₉N₀.₂₇ and monolayer WS₂, with two interfaces", "formula": "Be28W12Zr28H8N16O64S24", "method": "A stack is periodic, with one perfect trigonal prismatic sheet of 12 formula units between the two faces of a film of the insulator. The film was melted and quenched alone by the learned potential PET-MAD, with every mass set to 25 u, and four hydrogens on each face, which extra anions balance (two H₂O in an oxide). Restraints kept it within 21 Å, the anions apart, and each hydrogen on an anion near its face. That potential, with D3's dispersion, laid the sheet on the film and set the stack's height. Then r²SCAN+rVV10 relaxed its atoms for up to about eight steps at Γ, and r²SCAN at one other k-point lined up the sheet and the film's middle by the potentials at their atoms. The insulator's edges are medians over 6 cells of the glass alone, which PET-MAD quenched and r²SCAN relaxed. They are from PBE0 with 1/ε∞ of exact exchange, in one snapshot of PET-MAD's zero-point and 300 K vibrations. The sheet is cut from the 2H crystal, as r²SCAN+rVV10 relaxes that. Its edges are the free sheet's in HSE06, each moved as spin–orbit coupling moves r²SCAN's. The code is our DFT code, but for the crystal, the spin–orbit shifts and the glass's ε∞, which are VASP's.", "check_against_measurements": {"summary": "This method failed its check, against 20 barriers for holes by photoemission on MoS₂ and WS₂ of one or more layers. A change of insulator was 1.31 eV off (root mean square), where 0.5 was allowed and predicting no change gives 1.28. The values were 1.0 eV off, and the worst, one each of TiO₂ and ZnO, 2.5 eV. Three changes of channel on silica were 0.95 eV off, against 0.57. Six conduction edges by internal photoemission were from 0.4 eV too low to 1.4 eV too high. These figures are from before hydrogen was tethered to the anions in the melt. The channel's gap, which the barrier for electrons subtracts, is unchecked, as are the density, the permittivity and the bonds.", "properties": {}}, "caveats": ["The barriers rest on the dipoles of the film's faces, which the potential and the assumed amount of hydrogen set, and the standard errors leave that out. The potential feels no long-range field, and nothing keeps a film unpolarised. So a stack's barriers are for the film's middle, between faces whose own can differ by 2 eV. An insulator that is grown on a sheet may meet it quite differently, and its screening of the sheet's gap isn't included.", "A stack has a gap if r²SCAN gives it over 0.3 eV at its one k-point. The others are averaged in, and the mean is unsound if they are the majority.", "By our own rule, a cell is partly crystallised if its cations' strongest Bragg peak is over half a perfect crystal's. Glassy ones have 0.15 to 0.4 of it, and some lie between.", "The hybrid's gaps of these glasses can miss those of real films by about 2 eV either way. Silica's is 9.9 eV against a measured 8.9 (Afanas'ev and Stesmans, 2000).", "The quick quench leaves defects in some films, such as molecules of water, or silicon with under four anions."], "against_photoemission": "This very pair wasn't compared. In the check's ZrO₂ on monolayer WS₂, the barrier for holes is 0.57 eV below one group's measured value. Nitrogen moves the valence edge, and this design may miss by another amount.", "this_stack": {"electron_barrier_ev": 1.621, "hole_barrier_ev": 0.905, "r2scan_gap_at_one_k_point_ev": 1.91}, "mean_of_all_stacks": {"electron_barrier_ev": 1.713, "hole_barrier_ev": 0.813, "percent_with_a_gap": 100.0}, "partly_crystallised": false, "strongest_bragg_peak_of_the_cations": 0.192, "closest_pair_across_without_hydrogen": {"atoms": "S–O", "angstrom": 2.91}, "hydrogens_on_no_anion": 0, "oxygens_with_two_or_more_hydrogens": 1, "quench_ps": 15.0, "structure_from_learned_potential": {"lattice_angstrom": [[10.97, 0.0, 0.0], [-5.485, 9.5, 0.0], [0.0, 0.0, 24.361]], "sites_fractional": [["W", 0.1745, 0.6741, 0.0596], ["S", 0.8406, 0.3408, 0.9957], ["S", 0.8414, 0.3402, 0.1241], ["W", 0.3411, 0.0073, 0.0599], ["S", 0.007, 0.6732, 0.9955], ["S", 0.0087, 0.6765, 0.1232], ["W", 0.175, 0.1734, 0.0595], ["S", 0.8409, 0.8396, 0.9949], ["S", 0.8415, 0.8421, 0.1229], ["W", 0.3415, 0.5081, 0.0599], ["S", 0.0091, 0.1747, 0.9951], ["S", 0.0068, 0.1735, 0.1225], ["W", 0.5079, 0.8406, 0.0594], ["S", 0.1748, 0.5079, 0.9956], ["S", 0.1739, 0.5076, 0.1236], ["W", 0.5085, 0.3396, 0.0607], ["S", 0.1751, 0.0076, 0.9953], ["S", 0.1734, 0.0069, 0.1238], ["W", 0.6744, 0.6745, 0.0599], ["S", 0.3427, 0.3403, 0.9964], ["S", 0.3418, 0.3414, 0.1234], ["W", 0.8401, 0.0065, 0.0586], ["S", 0.5081, 0.6736, 0.9952], ["S", 0.5079, 0.6749, 0.1239], ["W", 0.6743, 0.1732, 0.0597], ["S", 0.3405, 0.8405, 0.9958], ["S", 0.3408, 0.8402, 0.1239], ["W", 0.842, 0.507, 0.0605], ["S", 0.5076, 0.1739, 0.9958], ["S", 0.508, 0.1729, 0.1246], ["W", 0.0078, 0.8415, 0.0591], ["S", 0.6751, 0.5061, 0.9979], ["S", 0.6761, 0.5088, 0.1247], ["W", 0.0077, 0.3412, 0.0594], ["S", 0.6737, 0.007, 0.9948], ["S", 0.6749, 0.0067, 0.1234], ["O", 0.4532, 0.6056, 0.5703], ["Be", 0.6726, 0.3032, 0.329], ["O", 0.0973, 0.9472, 0.3496], ["N", 0.7647, 0.7254, 0.7769], ["O", 0.8482, 0.085, 0.4266], ["Zr", 0.6389, 0.4027, 0.8089], ["O", 0.6545, 0.5591, 0.372], ["O", 0.5863, 0.2371, 0.6129], ["Zr", 0.9732, 0.4177, 0.7599], ["N", 0.4113, 0.742, 0.7507], ["Zr", 0.03, 0.495, 0.6199], ["O", 0.7283, 0.5136, 0.4689], ["O", 0.2967, 0.2182, 0.6404], ["Zr", 0.2509, 0.7497, 0.713], ["O", 0.4483, 0.3902, 0.44], ["Be", 0.8757, 0.9276, 0.5756], ["Be", 0.7527, 0.5572, 0.3294], ["Zr", 0.8, 0.0247, 0.6871], ["O", 0.342, 0.9373, 0.6585], ["O", 0.9626, 0.871, 0.6107], ["O", 0.4082, 0.8398, 0.546], ["O", 0.1943, 0.2402, 0.755], ["O", 0.8093, 0.3081, 0.4665], ["O", 0.5477, 0.2205, 0.4956], ["Zr", 0.1509, 0.0087, 0.4854], ["N", 0.027, 0.7918, 0.4687], ["O", 0.9673, 0.0248, 0.7838], ["N", 0.3263, 0.4719, 0.8729], ["O", 0.8376, 0.3036, 0.5771], ["O", 0.5351, 0.683, 0.8289], ["Zr", 0.9159, 0.8754, 0.3069], ["Zr", 0.1035, 0.2091, 0.5965], ["Be", 0.1258, 0.1015, 0.3591], ["Zr", 0.1443, 0.0091, 0.7731], ["N", 0.244, 0.2268, 0.5326], ["Be", 0.8168, 0.8994, 0.7981], ["N", 0.1045, 0.382, 0.3055], ["N", 0.9201, 0.6738, 0.3267], ["Zr", 0.3739, 0.4312, 0.5101], ["O", 0.2719, 0.2355, 0.3306], ["Be", 0.9378, 0.6798, 0.2546], ["O", 0.4821, 0.8662, 0.3317], ["N", 0.0619, 0.5867, 0.4248], ["Be", 0.6811, 0.6983, 0.3919], ["O", 0.5252, 0.0287, 0.7613], ["O", 0.1367, 0.5337, 0.8105], ["O", 0.5299, 0.4183, 0.5589], ["Zr", 0.5814, 0.682, 0.7409], ["Be", 0.8627, 0.7206, 0.7297], ["Be", 0.3416, 0.6485, 0.4337], ["Zr", 0.0904, 0.765, 0.3823], ["Zr", 0.9171, 0.2149, 0.3527], ["O", 0.979, 0.2186, 0.5186], ["Be", 0.6184, 0.4547, 0.4195], ["Be", 0.7022, 0.7027, 0.843], ["O", 0.9182, 0.8016, 0.2356], ["Be", 0.0323, 0.1622, 0.7455], ["O", 0.7275, 0.7897, 0.5611], ["Zr", 0.6409, 0.6175, 0.6162], ["O", 0.5889, 0.3348, 0.7156], ["O", 0.5508, 0.2158, 0.8434], ["O", 0.7348, 0.8169, 0.3476], ["Zr", 0.819, 0.7205, 0.4981], ["O", 0.0845, 0.3411, 0.408], ["Be", 0.1926, 0.4455, 0.3637], ["Be", 0.3414, 0.7283, 0.3399], ["O", 0.7833, 0.8639, 0.8633], ["N", 0.8274, 0.4702, 0.7721], ["Zr", 0.3937, 0.0171, 0.8291], ["Be", 0.75, 0.1341, 0.4636], ["Be", 0.8249, 0.1483, 0.5548], ["N", 0.6694, 0.7531, 0.4522], ["O", 0.1754, 0.224, 0.2303], ["O", 0.0586, 0.6985, 0.629], ["Zr", 0.4568, 0.9931, 0.4843], ["Zr", 0.5082, 0.1224, 0.6942], ["O", 0.9255, 0.2163, 0.7353], ["O", 0.0629, 0.5809, 0.5348], ["O", 0.3515, 0.1287, 0.7424], ["Zr", 0.3375, 0.6652, 0.8328], ["O", 0.3168, 0.018, 0.4276], ["O", 0.2238, 0.0309, 0.8466], ["Zr", 0.2476, 0.8231, 0.589], ["O", 0.5542, 0.1473, 0.3018], ["O", 0.6849, 0.7995, 0.6678], ["Be", 0.7676, 0.4604, 0.7052], ["Zr", 0.3747, 0.2146, 0.3936], ["O", 0.0094, 0.1049, 0.3177], ["Zr", 0.044, 0.4238, 0.4743], ["Be", 0.0481, 0.657, 0.4814], ["Be", 0.6539, 0.2481, 0.4373], ["O", 0.1655, 0.1377, 0.4228], ["O", 0.2792, 0.6735, 0.6293], ["Be", 0.1542, 0.2593, 0.2942], ["N", 0.2919, 0.9981, 0.5407], ["O", 0.9624, 0.5609, 0.2357], ["Be", 0.7442, 0.2616, 0.6323], ["O", 0.4816, 0.456, 0.7826], ["O", 0.9491, 0.9709, 0.5114], ["Zr", 0.3995, 0.1994, 0.5752], ["N", 0.682, 0.0273, 0.5167], ["O", 0.2735, 0.5283, 0.4793], ["O", 0.8699, 0.0652, 0.6005], ["Be", 0.9165, 0.7002, 0.6212], ["Zr", 0.6361, 0.9095, 0.395], ["O", 0.0137, 0.8503, 0.7165], ["Be", 0.5767, 0.0176, 0.3119], ["O", 0.4873, 0.5221, 0.6774], ["Be", 0.9275, 0.0863, 0.4814], ["O", 0.6863, 0.1132, 0.6663], ["O", 0.0185, 0.0806, 0.6785], ["N", 0.1657, 0.4087, 0.6044], ["Be", 0.4848, 0.5204, 0.8458], ["O", 0.6171, 0.0919, 0.4213], ["O", 0.7952, 0.6169, 0.6772], ["O", 0.1006, 0.5436, 0.7019], ["O", 0.838, 0.3449, 0.3346], ["O", 0.8447, 0.3963, 0.6687], ["O", 0.6777, 0.4266, 0.2893], ["O", 0.321, 0.5952, 0.373], ["O", 0.6938, 0.9219, 0.76], ["N", 0.8019, 0.5953, 0.5715], ["O", 0.197, 0.7154, 0.3243], ["O", 0.6015, 0.3087, 0.3891], ["O", 0.3896, 0.8517, 0.8649], ["O", 0.2309, 0.8635, 0.7719], ["Zr", 0.571, 0.8088, 0.5186], ["Be", 0.3143, 0.5651, 0.6056], ["N", 0.4537, 0.816, 0.445], ["N", 0.6401, 0.54, 0.8692], ["Be", 0.0063, 0.9338, 0.6677], ["O", 0.7285, 0.0588, 0.3259], ["Zr", 0.3783, 0.3254, 0.7172], ["Zr", 0.7192, 0.3947, 0.5363], ["Be", 0.5451, 0.9013, 0.7631], ["Zr", 0.0208, 0.5168, 0.3037], ["H", 0.2653, 0.2763, 0.2115], ["H", 0.5107, 0.1558, 0.269], ["H", 0.731, 0.4337, 0.2567], ["H", 0.1057, 0.2122, 0.2026], ["H", 0.2414, 0.3814, 0.8598], ["H", 0.3234, 0.4676, 0.9145], ["H", 0.8626, 0.9029, 0.8876], ["H", 0.6532, 0.525, 0.9092]]}, "structure_after_r2scan": {"lattice_angstrom": [[10.97, 0.0, 0.0], [-5.485, 9.5, 0.0], [0.0, 0.0, 24.361]], "sites_fractional": [["W", 0.1857, 0.7052, 0.0638], ["S", 0.8521, 0.3722, 0.9994], ["S", 0.8521, 0.3701, 0.1284], ["W", 0.3521, 0.0381, 0.064], ["S", 0.0185, 0.7043, 0.9993], ["S", 0.0206, 0.7069, 0.1281], ["W", 0.1856, 0.2041, 0.0638], ["S", 0.8515, 0.8702, 0.9991], ["S", 0.8523, 0.8733, 0.1277], ["W", 0.3524, 0.5387, 0.064], ["S", 0.0197, 0.2053, 0.999], ["S", 0.0169, 0.2043, 0.1269], ["W", 0.5186, 0.8713, 0.0635], ["S", 0.1862, 0.539, 0.9993], ["S", 0.1852, 0.5383, 0.1284], ["W", 0.5203, 0.3711, 0.065], ["S", 0.1857, 0.0381, 0.9992], ["S", 0.1849, 0.037, 0.1283], ["W", 0.6856, 0.7053, 0.0644], ["S", 0.3542, 0.371, 0.0006], ["S", 0.3531, 0.372, 0.1282], ["W", 0.851, 0.0374, 0.0628], ["S", 0.519, 0.7044, 0.9992], ["S", 0.5186, 0.7055, 0.1285], ["W", 0.6856, 0.2044, 0.0636], ["S", 0.3519, 0.8721, 0.9995], ["S", 0.3525, 0.8714, 0.1284], ["W", 0.8537, 0.5384, 0.0649], ["S", 0.5188, 0.2052, 0.9997], ["S", 0.5195, 0.2035, 0.1289], ["W", 0.0187, 0.8715, 0.0636], ["S", 0.6867, 0.538, 0.0017], ["S", 0.6873, 0.5394, 0.1295], ["W", 0.019, 0.3723, 0.0635], ["S", 0.6844, 0.0378, 0.9985], ["S", 0.6854, 0.0375, 0.1278], ["O", 0.4481, 0.5997, 0.5715], ["Be", 0.6593, 0.2885, 0.3266], ["O", 0.0906, 0.9357, 0.348], ["N", 0.7746, 0.7219, 0.7764], ["O", 0.8382, 0.0688, 0.4245], ["Zr", 0.6444, 0.4003, 0.8079], ["O", 0.6394, 0.5449, 0.3699], ["O", 0.5726, 0.219, 0.618], ["Zr", 0.9787, 0.415, 0.7529], ["N", 0.4307, 0.7474, 0.7538], ["Zr", 0.0045, 0.4768, 0.6131], ["O", 0.7317, 0.5096, 0.464], ["O", 0.2967, 0.2245, 0.6401], ["Zr", 0.2533, 0.7295, 0.7211], ["O", 0.4439, 0.3846, 0.4417], ["Be", 0.8752, 0.9234, 0.5731], ["Be", 0.7388, 0.5441, 0.3277], ["Zr", 0.8025, 0.0173, 0.6854], ["O", 0.3432, 0.9367, 0.6678], ["O", 0.9625, 0.8658, 0.6081], ["O", 0.3928, 0.8202, 0.5427], ["O", 0.1984, 0.2449, 0.7539], ["O", 0.8009, 0.2902, 0.4605], ["O", 0.5496, 0.2148, 0.4961], ["Zr", 0.1469, 0.9916, 0.4875], ["N", 0.0192, 0.7772, 0.4663], ["O", 0.9765, 0.0217, 0.7823], ["N", 0.327, 0.4674, 0.8701], ["O", 0.8207, 0.2801, 0.5761], ["O", 0.5486, 0.6849, 0.8314], ["Zr", 0.9081, 0.8651, 0.3053], ["Zr", 0.1055, 0.2106, 0.5972], ["Be", 0.1143, 0.0867, 0.3606], ["Zr", 0.1511, 0.0027, 0.7723], ["N", 0.239, 0.2222, 0.5326], ["Be", 0.8271, 0.8974, 0.7973], ["N", 0.0911, 0.3683, 0.3037], ["N", 0.9071, 0.6628, 0.3253], ["Zr", 0.3689, 0.4273, 0.5116], ["O", 0.2598, 0.2262, 0.3337], ["Be", 0.9293, 0.6699, 0.2542], ["O", 0.4722, 0.8506, 0.3281], ["N", 0.045, 0.5657, 0.4185], ["Be", 0.6687, 0.6843, 0.3903], ["O", 0.5384, 0.0317, 0.7665], ["O", 0.1657, 0.5683, 0.792], ["O", 0.5285, 0.4135, 0.5571], ["Zr", 0.5904, 0.6803, 0.7415], ["Be", 0.8692, 0.7146, 0.7272], ["Be", 0.3326, 0.6368, 0.4319], ["Zr", 0.078, 0.7509, 0.3805], ["Zr", 0.9035, 0.2007, 0.3509], ["O", 0.9698, 0.2078, 0.5141], ["Be", 0.6109, 0.4438, 0.418], ["Be", 0.714, 0.7012, 0.8431], ["O", 0.9134, 0.7929, 0.2336], ["Be", 0.0379, 0.1573, 0.743], ["O", 0.7236, 0.7861, 0.56], ["Zr", 0.6412, 0.6142, 0.6156], ["O", 0.5915, 0.3355, 0.7174], ["O", 0.5518, 0.2168, 0.8449], ["O", 0.7282, 0.805, 0.3473], ["Zr", 0.812, 0.7162, 0.4965], ["O", 0.0779, 0.3208, 0.4046], ["Be", 0.1824, 0.4323, 0.3618], ["Be", 0.3299, 0.7153, 0.3376], ["O", 0.7989, 0.8632, 0.8634], ["N", 0.8322, 0.4607, 0.7707], ["Zr", 0.3987, 0.0153, 0.8317], ["Be", 0.7414, 0.1184, 0.4613], ["Be", 0.8183, 0.1353, 0.5523], ["N", 0.655, 0.7361, 0.4511], ["O", 0.1788, 0.221, 0.233], ["O", 0.0612, 0.6894, 0.6117], ["Zr", 0.4515, 0.9829, 0.4851], ["Zr", 0.512, 0.1179, 0.6984], ["O", 0.9322, 0.2133, 0.7318], ["O", 0.9824, 0.5207, 0.5253], ["O", 0.3565, 0.1304, 0.7441], ["Zr", 0.355, 0.6711, 0.8339], ["O", 0.3128, 0.0142, 0.4306], ["O", 0.2264, 0.0274, 0.8471], ["Zr", 0.2666, 0.8315, 0.5978], ["O", 0.5495, 0.1335, 0.2978], ["O", 0.6925, 0.7959, 0.6677], ["Be", 0.7649, 0.4529, 0.7035], ["Zr", 0.3625, 0.2084, 0.3971], ["O", 0.0008, 0.0928, 0.3181], ["Zr", 0.0368, 0.4062, 0.4696], ["Be", 0.0108, 0.6245, 0.4745], ["Be", 0.6443, 0.2324, 0.4345], ["O", 0.148, 0.1181, 0.425], ["O", 0.3079, 0.6882, 0.6385], ["Be", 0.1425, 0.2454, 0.2962], ["N", 0.2943, 0.995, 0.5438], ["O", 0.9502, 0.5492, 0.2347], ["Be", 0.7295, 0.2411, 0.6306], ["O", 0.4871, 0.4574, 0.7833], ["O", 0.9429, 0.9594, 0.5085], ["Zr", 0.4027, 0.2005, 0.5757], ["N", 0.6686, 0.0149, 0.5161], ["O", 0.2627, 0.519, 0.4781], ["O", 0.8729, 0.0602, 0.5982], ["Be", 0.9219, 0.6996, 0.6134], ["Zr", 0.6243, 0.8959, 0.3924], ["O", 0.021, 0.844, 0.7134], ["Be", 0.5674, 0.002, 0.3078], ["O", 0.4906, 0.5214, 0.6778], ["Be", 0.9347, 0.0805, 0.4757], ["O", 0.6823, 0.0975, 0.6662], ["O", 0.0226, 0.0746, 0.6772], ["N", 0.1578, 0.4127, 0.6013], ["Be", 0.4923, 0.5198, 0.8464], ["O", 0.6066, 0.0765, 0.4193], ["O", 0.7997, 0.6098, 0.6757], ["O", 0.0841, 0.5438, 0.6923], ["O", 0.8248, 0.3307, 0.3324], ["O", 0.8324, 0.3787, 0.6668], ["O", 0.6659, 0.414, 0.2877], ["O", 0.309, 0.5826, 0.3712], ["O", 0.7074, 0.922, 0.7609], ["N", 0.7946, 0.5904, 0.569], ["O", 0.1872, 0.7051, 0.3217], ["O", 0.5887, 0.2948, 0.3878], ["O", 0.3978, 0.8509, 0.8687], ["O", 0.2409, 0.8652, 0.774], ["Zr", 0.5611, 0.7964, 0.5178], ["Be", 0.3139, 0.5676, 0.6086], ["N", 0.4448, 0.8036, 0.443], ["N", 0.6471, 0.5376, 0.8695], ["Be", 0.0105, 0.9283, 0.6653], ["O", 0.7187, 0.043, 0.3228], ["Zr", 0.3822, 0.3257, 0.7175], ["Zr", 0.7302, 0.3938, 0.5292], ["Be", 0.5618, 0.9068, 0.7659], ["Zr", 0.0096, 0.5041, 0.303], ["H", 0.2749, 0.2799, 0.2207], ["H", 0.4817, 0.1334, 0.2729], ["H", 0.7221, 0.4222, 0.2557], ["H", 0.1192, 0.227, 0.2046], ["H", 0.2514, 0.3772, 0.8521], ["H", 0.3133, 0.4507, 0.9111], ["H", 0.886, 0.9021, 0.8833], ["H", 0.6635, 0.5208, 0.9088]]}, "definitions": "The barrier for holes is the channel's valence edge less the insulator's, and that for electrons is the insulator's conduction edge less the channel's. By our own rule, the glass's valence edge passes over one filled level for every 20 anions, which in oxides usually puts it 0.2 to 0.7 eV under the highest, and with nitrogen can put it further. Its conduction edge passes over up to as many empty levels that are spread over fewer than ten atoms.", "run_times": ["r²SCAN and HSE06 on the channel in our DFT code, 2 runs (3 to 12 atoms): 22 to 28 s each on 16 vCPUs (AMD EPYC, Intel Xeon).", "melt, quench and vibrations of the glass with PET-MAD, 6 runs (118 atoms): 1,727 to 2,788 s each on 4 vCPUs (AMD EPYC).", "r²SCAN relaxation of the glass in our DFT code, 6 runs (118 atoms): 115 to 285 s each on 16 vCPUs (AMD EPYC, Intel Xeon).", "levels of the glass in our DFT code, once with HSE06 and twice with dielectric-dependent PBE0, 6 runs (118 atoms): 166 to 316 s each on 16 vCPUs (AMD EPYC, Intel Xeon).", "melt and quench of the film with PET-MAD, 16 runs (144 atoms): 1,504 to 3,617 s each on 4 vCPUs (AMD EPYC, Intel Xeon).", "relaxation of the sheet on the film with PET-MAD and D3, 16 runs (180 atoms): 311 to 709 s each on 4 vCPUs (AMD EPYC, Intel Xeon).", "r²SCAN+rVV10 relaxation of the stack in our DFT code, 16 runs (180 atoms): 58 to 144 s each on 16 vCPUs (AMD EPYC, Intel Xeon)."]}